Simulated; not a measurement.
{"formula": "YBiCr2O8", "space_group": "F222", "property": "refractive index and optical absorption", "method": {"name": "r²SCAN+U by independent particles, moved to HSE06's gap, without excitons, local fields, phonons or spin–orbit coupling", "program": "dft", "known_error": "We have no test on magnets, and in our tests on 54 other crystals with direct gaps over 1.2 eV, it missed the refractive index measured below the gap by 3% on average."}, "notes": ["HSE06 can hold up moments and open a false gap in a compound that is really a metal, as many with one d electron or a mixed valence are.", "The onsets share the error of HSE06's gap. In our tests on 44 magnetic insulators of 3d metals, HSE06 missed the measured gap, mostly an edge of absorption, by 0.7 eV on average, and was usually too wide.", "Coordinates of k are in the reciprocal axes of the conventional cell.", "The remaining notes are on the crystal's structure and ground state.", "r²SCAN+U can choose the wrong magnetic order, or give one to a crystal that really has none.", "With a U, an order of the d orbitals can distort a crystal far more than it really does."], "caution": "Some of these results are doubtful; see the notes after them.", "structure": {"cell": {"a": 6.331, "b": 10.078, "c": 10.277}, "sites": [["Y", "4a", 0, 0, 0], ["Bi", "4c", 0.25, 0.25, 0.25], ["Cr", "4b", 0, 0, 0.5], ["Cr", "4d", 0.25, 0.25, 0.75], ["O", "16k", 0.081, 0.1597, 0.8431], ["O", "16k", 0.1753, 0.093, 0.4147]], "relaxed_in": "r²SCAN+U (U = 1 eV on Cr)", "starting_structure": "a calculated one, made by putting other elements into a structure from the Materials Project or the Crystallography Open Database and relaxing it with the learned potential PET-OMat"}, "values": {"refractive_index_at_long_wavelengths": 2.47, "electronic_permittivity": 6.12, "refractive_index_at_589_nm": 2.36, "refractive_index_at_589_nm_by_polarisation": {"along a": 2.34, "along b": 2.42, "along c": 2.45}, "birefringence_at_long_wavelengths": 0.543, "birefringence_at_589_nm": 0.104, "abbe_number": null, "onset_of_direct_absorption_at_1_per_μm_eV": 1.7, "onset_above_band_gap_eV": 0.04, "onset_of_direct_absorption_at_10_per_μm_eV": 1.74, "direct_absorption_at_589_nm_per_μm": 22, "efficiency_of_an_ideal_solar_cell_0.5_μm_thick_by_direct_absorption_percent": 27.7}, "ground_state": {"method": "r²SCAN+U", "program": "dft", "energy_above_hull_meV_per_atom": 48, "magnetic_order": "ferromagnetic"}, "notes_on_the_results": {"notes": ["Every transition is moved up by 1.39 eV, which makes the least direct gap 1.70 eV, as in HSE06. The band gap in HSE06 is 1.66 eV, and without phonons nothing is absorbed between the two.", "The transition across r²SCAN+U's least direct gap, at a point near k = (0.11, 0.04, 0.04), is weak: its Kane energy 2|p|²/m is 0.07 eV, as a mean over polarisations (0.22 along a, 0.00 along b and 0.00 along c). No transition at that point up to 3.0 eV higher has a mean Kane energy of 1 eV. But absorption is strong just above that gap, so the transition across the least direct gap doesn't describe the edge.", "The polarisations' onsets lie close together: their spread, from where one reaches 1 per μm to where all do, is 0.04 eV.", "Up to 9 eV, the mean ε₂, smoothed, has peaks of 8.2 at 1.9 eV, 2.5 at 4.4 eV, 2.4 at 4.8 eV and 6.6 at 6.9 eV.", "Light of 589 nm lies above the direct gap, so the index there is the real part of a complex one, which we haven't tested and which can change fast with the wavelength. The mean index doesn't rise from 656 nm to 486, where it is 2.37 and 1.67, so it has no Abbe number.", "Sunlight (AM1.5G) offers 23.6 mA/cm² above the band gap of 1.66 eV, of which a film 500 nm thick on a mirror, with no reflection at its front, absorbs 22.1. With only the radiative loss of a perfect absorber with that gap, a film's efficiency would be 27.7%. That is as uncertain as the absorption near the edge.", "The shift exceeds the gap that it corrects, so the strength of the absorption near the edge is uncertain. Where that absorption is strong, the index is uncertain too, even at long wavelengths. In a magnet one shift for all transitions is crude, and those within an ion's own shell, which colour many such crystals, are missing. If p, d or f levels of Bi form a band edge, spin–orbit coupling mixes them, which can brighten a weak or forbidden transition, though not one that parity forbids.", "The remaining notes are on the crystal's structure and ground state.", "The crystal's relaxation began in space group I-4m2 with 12 atoms in the primitive cell, and didn't keep that symmetry.", "In our tests on oxides of tetravalent or pentavalent Cr, so narrow a gap in r²SCAN with a U was typically a quarter of HSE06's. So it may be several times too narrow, though the only one that we could set against measurement was too wide."]}, "run_times": {"this_property": ["HSE06 single point with band energies, 2 runs (12 atoms, 45 k-points, spin-polarised): 59 s (bands at 1 k-point) and 75 s (bands at 7 k-points) on 16 vCPUs (AMD EPYC).", "r²SCAN+U single point with independent-particle optics (12 atoms, 256 k-points, 51 empty bands, spin-polarised): 16 min on 4 vCPUs (AMD EPYC).", "r²SCAN+U single point with independent-particle optics (12 atoms, 256 k-points, 1 k-point for the optics, 30 empty bands, spin-polarised): 43 s on 16 vCPUs (AMD EPYC).", "Together these used 1.9 vCPU-hours."]}}